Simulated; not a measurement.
{"formula": "Ga2AsP", "space_group": "R3m", "property": "point defect", "of": {"defect": "Si on Ga's site", "site": ["Ga", "3a", 0, 0, 0]}, "method": {"name": "HSE06 supercell at one k-point, with the atoms held where r²SCAN left them after a search in PBEsol, and corrected for its size", "program": "VASP 6.6.1, with our DFT code for the band gap and the permittivities, and pydefect 0.10.1 for the correction", "known_error": "Twenty donors' levels were 0.13 eV from measured ones on average, but the eight deeper than 0.1 eV were 0.3 off and the worst 1.2."}, "notes": ["Only the nearest neighbours are listed, so longer bonds may be left out.", "A shallow level's depth isn't the hybrid's own, since the model takes its mass and permittivity from the study in r²SCAN.", "The remaining notes are on the crystal's structure and ground state.", "The gap in r²SCAN is typically 20 to 30% too narrow, by our tests."], "caution": "Some of these results are doubtful; see the notes after them.", "structure": {"cell": {"a": 3.93, "c": 19.261}, "sites": [["Ga", "3a", 0, 0, 0], ["Ga", "3a", 0, 0, 0.4952], ["As", "3a", 0, 0, 0.6224], ["P", "3a", 0, 0, 0.1226]], "relaxed_in": "r²SCAN", "starting_structure": "a calculated one from the Materials Project"}, "values": {"host_band_gap_eV": 1.85, "stable_charges": [1, 0], "transition_levels": [{"charges": "+1/0", "above_valence_band_eV": 1.84, "below_conduction_band_eV": 0.01, "kind": "shallow donor"}]}, "ground_state": {"method": "r²SCAN", "program": "our DFT code", "energy_above_hull_meV_per_atom": 10, "magnetic_order": "none"}, "notes_on_the_results": {"notes": ["Charges from +1 to −1 were calculated, in a supercell of 48 atoms whose images lie 10.4 Å apart. There, at one mean-value k-point, away from Γ, VASP relaxed ten defect structures with PBEsol, and then, with r²SCAN, the best at each charge that the defect held. A relaxation stops, often at its first step in the second functional, once it is predicted to gain under 4 meV more in the first or 8 meV in the second, and that gain is counted. One that runs out of steps may have up to 50 meV left. The size correction (after Kumagai and Oba) uses a static permittivity of 12.3 to 12.4 by axis. Of two sites it is on the one that is lowest at a charge of +1, by 0.20 eV in PBEsol. Its other charges were started only there, and on another site its levels may differ.", "VASP then ran HSE06 on three of the defect's structures and on the perfect cell, with the atoms held. Those are the states that were stable in r²SCAN or might become so, and the hybrid hasn't tested any other charge. The valence-band top is the perfect cell's highest level, moved by r²SCAN's step from its k-point to the true top, and the gap of 1.9 eV is HSE06's by our DFT code.", "As the Fermi level rises through the gap, the defect's charge goes from +1 to 0. (+1/0) is shallow: no deeper state of its electron was found, and a hydrogen-like model with a calculated band mass of 0.15 free-electron masses binds it by roughly 0.014 eV. No negative state was found to be stable in the gap (though the crossing (+1/−1) lies only 0.20 eV inside the conduction band).", "Counting from the valence-band top, the study from r²SCAN's energies, in the same gap, has (+1/0) shallow, about 0.014 eV from the conduction-band bottom by a hydrogen-like model.", "At a charge of +1, it has 1 P at 2.28 Å and 3 As at 2.37 Å, where Ga had 1 P at 2.36 Å and 3 As at 2.42 Å.", "In HSE06 some of the charge is in a band at a charge of 0, so that state is left out.", "These further numbers aren't settled. A state at a charge of 0 isn't counted, since some of the charge is in a band. If it is counted, then by HSE06's own states, at +1, 0 and −1, (+1/0) lies 0.13 eV inside the conduction band. The energy of so spread an electron depends on the cell. At its one k-point, the perfect crystal's lowest empty level lies 0.51 eV above the conduction-band bottom, and the electron gains up to 0.13 eV by exchange with itself.", "The remaining notes are on the crystal's structure and ground state.", "Another structure of this formula, one from Alexandria in space group I-42d, lies 6 meV per atom below the crystal."]}, "run_times": {"this_property": ["Our DFT code, r²SCAN single point (4 atoms, 108 k-points): 2 s on 4 vCPUs (AMD EPYC 9R45).", "Our DFT code, HSE06 single point with band energies (4 atoms, 196 k-points, bands at 1 k-point): 16 s on 16 vCPUs (AMD EPYC).", "Our DFT code, r²SCAN single point with band energies (4 atoms, 256 k-points, bands at 4 k-points): 5 s on 4 vCPUs (Intel Xeon 6975P-C).", "Our DFT code, r²SCAN DFPT Γ-point phonons, permittivity and Born charges with their ground state (4 atoms, 256 k-points, 864-point k-mesh for the density and further k-points of its own for the field's response): 1.8 min on 4 vCPUs (AMD EPYC).", "pydefect, finite-size charge corrections, 11 runs: 2 to 4 s each on 4 vCPUs, summing to 26 s.", "Its runs, timed or not, include those on the perfect crystal, and the semilocal search for the defect's structures."]}}